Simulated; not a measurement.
{"material": "amorphous Zn₀.₉Y₀.₁O₀.₆₄N₀.₂₇ on GaN", "family": "amorphous insulators on GaN and silicon carbide", "design": {"channel": "GaN", "host": "Zn", "guest": "Y", "share": 0.1, "nitrogen": 0.3}, "what": "one periodic stack of amorphous Zn₀.₉Y₀.₁O₀.₆₄N₀.₂₇ and GaN(0001), with two interfaces", "formula": "Ga120Y8Zn71H18N144O56", "method": "Quenched from the melt with the learned potential PET-MAD, and partly relaxed in r²SCAN with the channel's inner planes held. The barriers use this stack's line-up, HSE06 edges for the channel, and dielectric-dependent PBE0 edges for the vibrating glass. The channel is two mirrored halves, whose backs are capped with hydrogen and face each other across a gap.", "check_against_measurements": {"summary": "Barriers for holes were compared with 18 photoemission values from three groups, mostly of simple oxides on GaN. A change of insulator within one group's values was 0.63 eV off, against 1.03 eV for predicting no change, but among the metal oxides alone it was hardly better than predicting no change. Barriers for electrons failed the same check (1.6 eV off, no better than no change), and oxynitrides, the interface's own dipole and the other properties are unchecked.", "properties": {"barrier for holes": {"bar": "missed, with an error in a change of 0.63 eV, where 0.5 was allowed and predicting no change gives 1.03", "least_change_taken_as_resolved": "0.65 eV"}}, "failed": {"barrier for electrons": "an error in a change of 1.63 eV, against a bar of 0.50 and 1.60 for predicting no change"}}, "known_limit": "Against 12 measured cases on GaN and SiC, ten of this method's conduction edges were within about 0.8 eV, as often high as low. MgO's was about 3 eV too low, and that of an oxide of Al and Ti 1.5 eV too high. So a change in the barrier for electrons between insulators was no better than predicting none.", "caveats": ["By our own rule, a cell is partly crystallised if its cations' strongest Bragg peak is over half a perfect crystal's. Glassy ones have 0.15 to 0.4 of it, and some lie between.", "The hybrid's gaps of these glasses can miss those of real films by about 2 eV either way. Silica's is 9.9 eV against a measured 8.9 (Afanas'ev and Stesmans, 2000), and MgO's barriers on GaN are 2.3 eV for holes and 0.1 for electrons, against a measured 1.2 and 2.8 (Supardan and colleagues, 2019)."], "against_photoemission": "This very pair wasn't compared. In the check's ZnO on GaN, the barrier for holes is 0.71 eV below one group's measured value. Nitrogen moves the valence edge, and this design may miss by another amount.", "quench_ps": 13.8, "partly_crystallised": false, "strongest_bragg_peak_of_the_cations": 0.196, "barriers_ev": {"electrons": -0.541, "holes": -0.365}, "r2scan_gap_at_one_k_point_ev": 1.276, "largest_force_left_ev_angstrom": 0.024, "structure_from_learned_potential": {"lattice_angstrom": [[9.567, 5.524, 0.0], [-9.567, 5.524, 0.0], [0.0, 0.0, 51.119]], "sites_fractional": [["Ga", 0.0022, 0.5025, 0.5488], ["Ga", 0.1627, 0.8323, 0.5463], ["Ga", 0.997, 0.9992, 0.5499], ["Ga", 0.1666, 0.332, 0.5489], ["Ga", 0.3355, 0.6692, 0.5494], ["Ga", 0.3348, 0.1695, 0.5477], ["Ga", 0.4975, 0.5019, 0.5502], ["Ga", 0.6658, 0.8353, 0.551], ["Ga", 0.4993, 0.996, 0.5474], ["Ga", 0.6655, 0.334, 0.55], ["Ga", 0.8264, 0.6633, 0.5488], ["Ga", 0.8316, 0.1634, 0.5482], ["N", 0.1674, 0.6665, 0.5362], ["N", 0.3329, 0.0008, 0.5361], ["N", 0.1663, 0.1663, 0.5365], ["N", 0.3297, 0.4999, 0.5366], ["N", 0.4994, 0.8318, 0.5359], ["N", 0.5019, 0.3355, 0.5367], ["N", 0.6637, 0.6674, 0.5365], ["N", 0.8323, 0.9994, 0.536], ["N", 0.6653, 0.1677, 0.537], ["N", 0.8328, 0.4981, 0.5372], ["N", 0.9946, 0.8306, 0.5361], ["N", 0.9995, 0.3336, 0.5372], ["Ga", 0.1673, 0.6662, 0.4979], ["Ga", 0.3337, 0.0005, 0.4977], ["Ga", 0.1661, 0.1663, 0.4981], ["Ga", 0.3333, 0.5001, 0.4984], ["Ga", 0.5005, 0.8325, 0.498], ["Ga", 0.5008, 0.3344, 0.4983], ["Ga", 0.666, 0.6672, 0.4985], ["Ga", 0.8328, 0.999, 0.4982], ["Ga", 0.6668, 0.1673, 0.4982], ["Ga", 0.8331, 0.4998, 0.4983], ["Ga", 0.9985, 0.8331, 0.498], ["Ga", 0.0002, 0.3333, 0.4983], ["N", 0.0, 0.5, 0.4855], ["N", 0.1667, 0.8333, 0.4855], ["N", 0.0, 0.0, 0.4855], ["N", 0.1667, 0.3333, 0.4855], ["N", 0.3333, 0.6667, 0.4855], ["N", 0.3333, 0.1667, 0.4855], ["N", 0.5, 0.5, 0.4855], ["N", 0.6667, 0.8333, 0.4855], ["N", 0.5, 0.0, 0.4855], ["N", 0.6667, 0.3333, 0.4855], ["N", 0.8333, 0.6667, 0.4855], ["N", 0.8333, 0.1667, 0.4855], ["Ga", 0.0, 0.5, 0.4473], ["Ga", 0.1667, 0.8333, 0.4473], ["Ga", 0.0, 0.0, 0.4473], ["Ga", 0.1667, 0.3333, 0.4473], ["Ga", 0.3333, 0.6667, 0.4473], ["Ga", 0.3333, 0.1667, 0.4473], ["Ga", 0.5, 0.5, 0.4473], ["Ga", 0.6667, 0.8333, 0.4473], ["Ga", 0.5, 0.0, 0.4473], ["Ga", 0.6667, 0.3333, 0.4473], ["Ga", 0.8333, 0.6667, 0.4473], ["Ga", 0.8333, 0.1667, 0.4473], ["N", 0.1667, 0.6667, 0.4347], ["N", 0.3333, 1.0, 0.4347], ["N", 0.1667, 0.1667, 0.4347], ["N", 0.3333, 0.5, 0.4347], ["N", 0.5, 0.8333, 0.4347], ["N", 0.5, 0.3333, 0.4347], ["N", 0.6667, 0.6667, 0.4347], ["N", 0.8333, 1.0, 0.4347], ["N", 0.6667, 0.1667, 0.4347], ["N", 0.8333, 0.5, 0.4347], ["N", 0.0, 0.8333, 0.4347], ["N", 1.0, 0.3333, 0.4347], ["Ga", 0.1667, 0.6667, 0.3964], ["Ga", 0.3333, 1.0, 0.3964], ["Ga", 0.1667, 0.1667, 0.3964], ["Ga", 0.3333, 0.5, 0.3964], ["Ga", 0.5, 0.8333, 0.3964], ["Ga", 0.5, 0.3333, 0.3964], ["Ga", 0.6667, 0.6667, 0.3964], ["Ga", 0.8333, 1.0, 0.3964], ["Ga", 0.6667, 0.1667, 0.3964], ["Ga", 0.8333, 0.5, 0.3964], ["Ga", 0.0, 0.8333, 0.3964], ["Ga", 1.0, 0.3333, 0.3964], ["N", 0.0, 0.5, 0.3839], ["N", 0.1667, 0.8333, 0.3839], ["N", 0.0, 0.0, 0.3839], ["N", 0.1667, 0.3333, 0.3839], ["N", 0.3333, 0.6667, 0.3839], ["N", 0.3333, 0.1667, 0.3839], ["N", 0.5, 0.5, 0.3839], ["N", 0.6667, 0.8333, 0.3839], ["N", 0.5, 0.0, 0.3839], ["N", 0.6667, 0.3333, 0.3839], ["N", 0.8333, 0.6667, 0.3839], ["N", 0.8333, 0.1667, 0.3839], ["Ga", 0.0, 0.5, 0.3456], ["Ga", 0.1667, 0.8333, 0.3456], ["Ga", 0.0, 0.0, 0.3456], ["Ga", 0.1667, 0.3333, 0.3456], ["Ga", 0.3333, 0.6667, 0.3456], ["Ga", 0.3333, 0.1667, 0.3456], ["Ga", 0.5, 0.5, 0.3456], ["Ga", 0.6667, 0.8333, 0.3456], ["Ga", 0.5, 0.0, 0.3456], ["Ga", 0.6667, 0.3333, 0.3456], ["Ga", 0.8333, 0.6667, 0.3456], ["Ga", 0.8333, 0.1667, 0.3456], ["N", 0.1667, 0.6667, 0.3331], ["N", 0.3333, 1.0, 0.3331], ["N", 0.1667, 0.1667, 0.3331], ["N", 0.3333, 0.5, 0.3331], ["N", 0.5, 0.8333, 0.3331], ["N", 0.5, 0.3333, 0.3331], ["N", 0.6667, 0.6667, 0.3331], ["N", 0.8333, 1.0, 0.3331], ["N", 0.6667, 0.1667, 0.3331], ["N", 0.8333, 0.5, 0.3331], ["N", 0.0, 0.8333, 0.3331], ["N", 1.0, 0.3333, 0.3331], ["H", 0.3333, 1.0, 0.3132], ["H", 0.1667, 0.1667, 0.3132], ["H", 0.3333, 0.5, 0.3132], ["H", 0.5, 0.8333, 0.3132], ["H", 0.6667, 0.6667, 0.3132], ["H", 0.6667, 0.1667, 0.3132], ["H", 0.8333, 0.5, 0.3132], ["H", 0.0, 0.8333, 0.3132], ["H", 1.0, 0.3333, 0.3132], ["Ga", 0.9994, 0.5002, 0.0065], ["Ga", 0.1701, 0.8355, 0.998], ["Ga", 0.9993, 0.0015, 0.9988], ["Ga", 0.1677, 0.331, 0.0016], ["Ga", 0.3316, 0.6651, 0.0012], ["Ga", 0.3344, 0.166, 0.9981], ["Ga", 0.5015, 0.4995, 0.9997], ["Ga", 0.6657, 0.8325, 0.0002], ["Ga", 0.5007, 0.0009, 0.9993], ["Ga", 0.6658, 0.3338, 0.0003], ["Ga", 0.8367, 0.6705, 0.9995], ["Ga", 0.8309, 0.1622, 0.9996], ["N", 0.1658, 0.668, 0.0126], ["N", 0.3345, 0.9985, 0.012], ["N", 0.1658, 0.1645, 0.0125], ["N", 0.3327, 0.4992, 0.013], ["N", 0.4991, 0.8333, 0.0122], ["N", 0.5003, 0.3327, 0.0128], ["N", 0.6684, 0.668, 0.0128], ["N", 0.8325, 0.999, 0.0122], ["N", 0.6677, 0.1667, 0.0121], ["N", 0.8331, 0.5009, 0.0131], ["N", 0.0048, 0.8371, 0.0117], ["N", 0.998, 0.3311, 0.0124], ["Ga", 0.1683, 0.6692, 0.0516], ["Ga", 0.3336, 0.0003, 0.0502], ["Ga", 0.167, 0.1654, 0.0506], ["Ga", 0.3341, 0.4999, 0.0511], ["Ga", 0.5007, 0.8342, 0.0507], ["Ga", 0.4992, 0.3329, 0.0506], ["Ga", 0.6667, 0.6667, 0.0507], ["Ga", 0.8336, 0.9994, 0.0507], ["Ga", 0.6664, 0.1664, 0.0506], ["Ga", 0.8313, 0.5002, 0.0517], ["Ga", 0.0011, 0.8343, 0.0502], ["Ga", 0.9997, 0.3314, 0.0517], ["N", 0.0, 0.5, 0.0633], ["N", 0.1667, 0.8333, 0.0633], ["N", 0.0, 0.0, 0.0633], ["N", 0.1667, 0.3333, 0.0633], ["N", 0.3333, 0.6667, 0.0633], ["N", 0.3333, 0.1667, 0.0633], ["N", 0.5, 0.5, 0.0633], ["N", 0.6667, 0.8333, 0.0633], ["N", 0.5, 0.0, 0.0633], ["N", 0.6667, 0.3333, 0.0633], ["N", 0.8333, 0.6667, 0.0633], ["N", 0.8333, 0.1667, 0.0633], ["Ga", 0.0, 0.5, 0.1016], ["Ga", 0.1667, 0.8333, 0.1016], ["Ga", 0.0, 0.0, 0.1016], ["Ga", 0.1667, 0.3333, 0.1016], ["Ga", 0.3333, 0.6667, 0.1016], ["Ga", 0.3333, 0.1667, 0.1016], ["Ga", 0.5, 0.5, 0.1016], ["Ga", 0.6667, 0.8333, 0.1016], ["Ga", 0.5, 0.0, 0.1016], ["Ga", 0.6667, 0.3333, 0.1016], ["Ga", 0.8333, 0.6667, 0.1016], ["Ga", 0.8333, 0.1667, 0.1016], ["N", 0.1667, 0.6667, 0.1141], ["N", 0.3333, 1.0, 0.1141], ["N", 0.1667, 0.1667, 0.1141], ["N", 0.3333, 0.5, 0.1141], ["N", 0.5, 0.8333, 0.1141], ["N", 0.5, 0.3333, 0.1141], ["N", 0.6667, 0.6667, 0.1141], ["N", 0.8333, 1.0, 0.1141], ["N", 0.6667, 0.1667, 0.1141], ["N", 0.8333, 0.5, 0.1141], ["N", 0.0, 0.8333, 0.1141], ["N", 1.0, 0.3333, 0.1141], ["Ga", 0.1667, 0.6667, 0.1524], ["Ga", 0.3333, 1.0, 0.1524], ["Ga", 0.1667, 0.1667, 0.1524], ["Ga", 0.3333, 0.5, 0.1524], ["Ga", 0.5, 0.8333, 0.1524], ["Ga", 0.5, 0.3333, 0.1524], ["Ga", 0.6667, 0.6667, 0.1524], ["Ga", 0.8333, 1.0, 0.1524], ["Ga", 0.6667, 0.1667, 0.1524], ["Ga", 0.8333, 0.5, 0.1524], ["Ga", 0.0, 0.8333, 0.1524], ["Ga", 1.0, 0.3333, 0.1524], ["N", 0.0, 0.5, 0.1649], ["N", 0.1667, 0.8333, 0.1649], ["N", 0.0, 0.0, 0.1649], ["N", 0.1667, 0.3333, 0.1649], ["N", 0.3333, 0.6667, 0.1649], ["N", 0.3333, 0.1667, 0.1649], ["N", 0.5, 0.5, 0.1649], ["N", 0.6667, 0.8333, 0.1649], ["N", 0.5, 0.0, 0.1649], ["N", 0.6667, 0.3333, 0.1649], ["N", 0.8333, 0.6667, 0.1649], ["N", 0.8333, 0.1667, 0.1649], ["Ga", 0.0, 0.5, 0.2032], ["Ga", 0.1667, 0.8333, 0.2032], ["Ga", 0.0, 0.0, 0.2032], ["Ga", 0.1667, 0.3333, 0.2032], ["Ga", 0.3333, 0.6667, 0.2032], ["Ga", 0.3333, 0.1667, 0.2032], ["Ga", 0.5, 0.5, 0.2032], ["Ga", 0.6667, 0.8333, 0.2032], ["Ga", 0.5, 0.0, 0.2032], ["Ga", 0.6667, 0.3333, 0.2032], ["Ga", 0.8333, 0.6667, 0.2032], ["Ga", 0.8333, 0.1667, 0.2032], ["N", 0.1667, 0.6667, 0.2157], ["N", 0.3333, 1.0, 0.2157], ["N", 0.1667, 0.1667, 0.2157], ["N", 0.3333, 0.5, 0.2157], ["N", 0.5, 0.8333, 0.2157], ["N", 0.5, 0.3333, 0.2157], ["N", 0.6667, 0.6667, 0.2157], ["N", 0.8333, 1.0, 0.2157], ["N", 0.6667, 0.1667, 0.2157], ["N", 0.8333, 0.5, 0.2157], ["N", 0.0, 0.8333, 0.2157], ["N", 1.0, 0.3333, 0.2157], ["H", 0.3333, 1.0, 0.2357], ["H", 0.1667, 0.1667, 0.2357], ["H", 0.3333, 0.5, 0.2357], ["H", 0.5, 0.8333, 0.2357], ["H", 0.6667, 0.6667, 0.2357], ["H", 0.6667, 0.1667, 0.2357], ["H", 0.8333, 0.5, 0.2357], ["H", 0.0, 0.8333, 0.2357], ["H", 1.0, 0.3333, 0.2357], ["Zn", 0.3333, 0.4964, 0.9548], ["N", 0.4669, 0.8885, 0.8579], ["O", 0.6647, 0.7833, 0.8353], ["O", 0.316, 0.5866, 0.742], ["Zn", 0.6502, 0.1848, 0.7139], ["O", 0.342, 0.1682, 0.5854], ["Zn", 0.4915, 0.3453, 0.6013], ["O", 0.2498, 0.5206, 0.6362], ["Zn", 0.2082, 0.9276, 0.6958], ["Zn", 0.1662, 0.1514, 0.6004], ["O", 0.1787, 0.8314, 0.9611], ["O", 0.7144, 0.662, 0.8814], ["Zn", 0.3691, 0.1953, 0.6564], ["Zn", 0.9426, 0.9514, 0.7852], ["O", 0.2019, 0.3497, 0.7736], ["Zn", 0.4725, 0.0074, 0.83], ["Y", 0.9474, 0.7364, 0.8808], ["Zn", 0.3312, 0.7628, 0.7362], ["Y", 0.4948, 0.0079, 0.7696], ["Zn", 0.6362, 0.529, 0.6495], ["O", 0.3269, 0.3071, 0.7189], ["Zn", 0.6761, 0.1795, 0.948], ["Zn", 0.3296, 0.9937, 0.594], ["O", 0.4499, 0.3656, 0.6397], ["O", 0.1585, 0.3331, 0.9647], ["Zn", 0.7396, 0.8463, 0.8732], ["Y", 0.8498, 0.5034, 0.6127], ["N", 0.184, 0.2093, 0.9091], ["Zn", 0.6596, 0.1583, 0.5992], ["N", 0.3673, 0.5978, 0.8076], ["O", 0.9502, 0.9444, 0.8647], ["Zn", 0.7904, 0.1379, 0.6506], ["O", 0.3765, 0.7921, 0.9175], ["O", 0.7231, 0.2157, 0.9112], ["Zn", 0.3921, 0.1717, 0.7147], ["Zn", 0.1898, 0.3619, 0.8904], ["Zn", 0.6443, 0.6692, 0.6004], ["O", 0.8456, 0.9991, 0.6429], ["Zn", 0.3913, 0.5411, 0.7718], ["Zn", 0.6779, 0.3559, 0.8981], ["N", 0.4481, 0.1293, 0.8061], ["O", 0.1599, 0.3236, 0.5869], ["Zn", 0.3013, 0.7844, 0.8776], ["Zn", 0.5557, 0.3603, 0.751], ["Zn", 0.1205, 0.4451, 0.7521], ["Y", 0.5575, 0.994, 0.898], ["N", 0.007, 0.4997, 0.9364], ["O", 0.9202, 0.0274, 0.7278], ["O", 0.6609, 0.8327, 0.9629], ["N", 0.385, 0.0783, 0.6808], ["N", 0.5549, 0.5256, 0.7561], ["O", 0.0235, 0.8814, 0.6765], ["Zn", 0.7069, 0.8268, 0.6623], ["O", 0.5497, 0.8936, 0.7355], ["Zn", 0.2154, 0.3818, 0.6976], ["Zn", 0.6732, 0.66, 0.9536], ["Zn", 0.8198, 0.9863, 0.9416], ["Zn", 0.0047, 0.6168, 0.7049], ["N", 0.8448, 0.6735, 0.9627], ["N", 0.3803, 0.5661, 0.69], ["N", 0.6593, 0.8428, 0.5876], ["Zn", 0.0068, 0.8382, 0.9491], ["O", 0.1907, 0.08, 0.6356], ["Zn", 0.0316, 0.0563, 0.6572], ["O", 0.9909, 0.0072, 0.9619], ["Zn", 0.3416, 0.0088, 0.9448], ["Zn", 0.325, 0.5, 0.6007], ["O", 0.665, 0.3317, 0.5886], ["O", 0.9207, 0.0679, 0.8108], ["Zn", 0.8592, 0.52, 0.9506], ["O", 0.0331, 0.5276, 0.7708], ["N", 0.766, 0.1944, 0.6871], ["O", 0.7208, 0.8018, 0.7004], ["Zn", 0.1756, 0.8995, 0.6396], ["N", 0.6006, 0.6753, 0.6386], ["Zn", 0.0263, 0.5202, 0.8578], ["O", 0.4934, 0.9913, 0.5844], ["Zn", 0.9189, 0.5157, 0.8008], ["Zn", 0.0591, 0.6917, 0.7538], ["O", 0.0152, 0.5093, 0.5864], ["Y", 0.5069, 0.8387, 0.6158], ["O", 0.8181, 0.6486, 0.5857], ["Zn", 0.447, 0.5182, 0.7228], ["O", 0.725, 0.9376, 0.9072], ["O", 0.0655, 0.3161, 0.7241], ["O", 0.5025, 0.8472, 0.6687], ["N", 0.3351, 0.1648, 0.9617], ["N", 0.5006, 0.5038, 0.9626], ["Zn", 0.4982, 0.3374, 0.9481], ["Zn", 0.9186, 0.8575, 0.7118], ["Zn", 0.1768, 0.6841, 0.6019], ["Zn", 0.5331, 0.5288, 0.8953], ["Zn", 0.7281, 0.8935, 0.7427], ["N", 0.2623, 0.8178, 0.7683], ["Zn", 0.9829, 0.8271, 0.597], ["Zn", 0.9126, 0.6984, 0.6619], ["Zn", 0.0352, 0.099, 0.8403], ["Zn", 0.9989, 0.3411, 0.9516], ["Zn", 0.2842, 0.1474, 0.81], ["O", 0.741, 0.4932, 0.7996], ["Zn", 0.5302, 0.772, 0.7022], ["O", 0.3345, 0.6752, 0.5864], ["O", 0.3193, 0.6578, 0.9648], ["O", 0.8385, 0.1635, 0.9625], ["Zn", 0.1752, 0.171, 0.9469], ["O", 0.2182, 0.7611, 0.7054], ["O", 0.9062, 0.3303, 0.6321], ["Zn", 0.6978, 0.4974, 0.8572], ["O", 0.1156, 0.6923, 0.881], ["O", 0.1616, 0.833, 0.5829], ["Zn", 0.5145, 0.0283, 0.6669], ["N", 0.544, 0.195, 0.7408], ["O", 0.0735, 0.5872, 0.8229], ["Zn", 0.228, 0.3888, 0.8104], ["N", 0.5269, 0.369, 0.9101], ["N", 0.2208, 0.2434, 0.8328], ["Y", 0.2718, 0.6799, 0.6694], ["O", 0.1409, 0.0512, 0.7811], ["Zn", 0.0464, 0.0387, 0.8962], ["Zn", 0.3696, 0.3918, 0.851], ["N", 0.4863, 0.4991, 0.5866], ["O", 0.072, 0.2329, 0.6738], ["O", 0.2893, 0.8158, 0.6321], ["Zn", 0.9239, 0.3952, 0.9026], ["Zn", 0.4193, 0.5303, 0.6542], ["Zn", 0.7601, 0.6566, 0.7491], ["O", 0.0412, 0.5159, 0.6787], ["O", 0.5491, 0.4494, 0.8343], ["O", 0.5141, 0.0037, 0.9623], ["O", 0.0061, 0.7292, 0.6272], ["O", 0.0418, 0.3787, 0.8776], ["Zn", 0.353, 0.1961, 0.904], ["N", 0.837, 0.4823, 0.8753], ["Zn", 0.8294, 0.3805, 0.6732], ["O", 0.6835, 0.344, 0.964], ["Zn", 0.1898, 0.6797, 0.9367], ["Y", 0.6354, 0.6309, 0.8033], ["O", 0.1943, 0.02, 0.7278], ["O", 0.5752, 0.9577, 0.8024], ["O", 0.6097, 0.0633, 0.6325], ["Zn", 0.8337, 0.9875, 0.6012], ["N", 0.9998, 0.9988, 0.5868], ["N", 0.7687, 0.8063, 0.7734], ["Zn", 0.4885, 0.8186, 0.9484], ["Zn", 0.0738, 0.3823, 0.6531], ["Y", 0.1391, 0.1802, 0.744], ["N", 0.9266, 0.6929, 0.7295], ["O", 0.3728, 0.5109, 0.8779], ["Zn", 0.5818, 0.3193, 0.81], ["Zn", 0.9129, 0.1701, 0.7037], ["N", 0.7865, 0.5066, 0.6568], ["O", 0.397, 0.0503, 0.9082], ["Zn", 0.4629, 0.7429, 0.8346], ["O", 0.8282, 0.1649, 0.585], ["Zn", 0.1995, 0.9455, 0.7612], ["Zn", 0.9946, 0.3254, 0.5987], ["O", 0.0112, 0.8679, 0.9131], ["Zn", 0.7309, 0.9496, 0.8126], ["Zn", 0.2265, 0.6604, 0.7966]]}, "structure_after_r2scan": {"lattice_angstrom": [[9.567, 5.524, 0.0], [-9.567, 5.524, 0.0], [0.0, 0.0, 51.119]], "sites_fractional": [["Ga", 0.0027, 0.5037, 0.5491], ["Ga", 0.1638, 0.8335, 0.5466], ["Ga", 0.9975, 0.9997, 0.55], ["Ga", 0.1668, 0.3327, 0.5494], ["Ga", 0.3352, 0.6702, 0.5497], ["Ga", 0.335, 0.1679, 0.5487], ["Ga", 0.4968, 0.5021, 0.5501], ["Ga", 0.6664, 0.8368, 0.5509], ["Ga", 0.4987, 0.9968, 0.5479], ["Ga", 0.6655, 0.3347, 0.5502], ["Ga", 0.8271, 0.6645, 0.5491], ["Ga", 0.8318, 0.1646, 0.5484], ["N", 0.1676, 0.6674, 0.5362], ["N", 0.3332, 0.0013, 0.536], ["N", 0.1677, 0.1673, 0.5368], ["N", 0.3294, 0.5009, 0.5367], ["N", 0.4992, 0.8326, 0.5359], ["N", 0.5011, 0.3349, 0.5369], ["N", 0.6641, 0.6679, 0.5365], ["N", 0.8332, 0.001, 0.536], ["N", 0.6654, 0.1683, 0.537], ["N", 0.833, 0.499, 0.5373], ["N", 0.9952, 0.8313, 0.5362], ["N", 0.0001, 0.3346, 0.5372], ["Ga", 0.1674, 0.6664, 0.4981], ["Ga", 0.3337, 0.0007, 0.4978], ["Ga", 0.1665, 0.1666, 0.4985], ["Ga", 0.333, 0.5003, 0.4985], ["Ga", 0.5003, 0.8327, 0.4982], ["Ga", 0.5005, 0.3341, 0.4985], ["Ga", 0.6662, 0.6673, 0.4986], ["Ga", 0.833, 0.9993, 0.4983], ["Ga", 0.6666, 0.1673, 0.4984], ["Ga", 0.8331, 0.5, 0.4986], ["Ga", 0.9985, 0.8331, 0.4981], ["Ga", 0.0004, 0.3335, 0.4985], ["N", 0.0, 0.5, 0.4855], ["N", 0.1667, 0.8333, 0.4855], ["N", 0.0, 0.0, 0.4855], ["N", 0.1667, 0.3333, 0.4855], ["N", 0.3333, 0.6667, 0.4855], ["N", 0.3333, 0.1667, 0.4855], ["N", 0.5, 0.5, 0.4855], ["N", 0.6667, 0.8333, 0.4855], ["N", 0.5, 0.0, 0.4855], ["N", 0.6667, 0.3333, 0.4855], ["N", 0.8333, 0.6667, 0.4855], ["N", 0.8333, 0.1667, 0.4855], ["Ga", 0.0, 0.5, 0.4473], ["Ga", 0.1667, 0.8333, 0.4473], ["Ga", 0.0, 0.0, 0.4473], ["Ga", 0.1667, 0.3333, 0.4473], ["Ga", 0.3333, 0.6667, 0.4473], ["Ga", 0.3333, 0.1667, 0.4473], ["Ga", 0.5, 0.5, 0.4473], ["Ga", 0.6667, 0.8333, 0.4473], ["Ga", 0.5, 0.0, 0.4473], ["Ga", 0.6667, 0.3333, 0.4473], ["Ga", 0.8333, 0.6667, 0.4473], ["Ga", 0.8333, 0.1667, 0.4473], ["N", 0.1667, 0.6667, 0.4347], ["N", 0.3333, 1.0, 0.4347], ["N", 0.1667, 0.1667, 0.4347], ["N", 0.3333, 0.5, 0.4347], ["N", 0.5, 0.8333, 0.4347], ["N", 0.5, 0.3333, 0.4347], ["N", 0.6667, 0.6667, 0.4347], ["N", 0.8333, 1.0, 0.4347], ["N", 0.6667, 0.1667, 0.4347], ["N", 0.8333, 0.5, 0.4347], ["N", 0.0, 0.8333, 0.4347], ["N", 1.0, 0.3333, 0.4347], ["Ga", 0.1667, 0.6667, 0.3964], ["Ga", 0.3333, 1.0, 0.3964], ["Ga", 0.1667, 0.1667, 0.3964], ["Ga", 0.3333, 0.5, 0.3964], ["Ga", 0.5, 0.8333, 0.3964], ["Ga", 0.5, 0.3333, 0.3964], ["Ga", 0.6667, 0.6667, 0.3964], ["Ga", 0.8333, 1.0, 0.3964], ["Ga", 0.6667, 0.1667, 0.3964], ["Ga", 0.8333, 0.5, 0.3964], ["Ga", 0.0, 0.8333, 0.3964], ["Ga", 1.0, 0.3333, 0.3964], ["N", 0.0, 0.5, 0.3839], ["N", 0.1667, 0.8333, 0.3839], ["N", 0.0, 0.0, 0.3839], ["N", 0.1667, 0.3333, 0.3839], ["N", 0.3333, 0.6667, 0.3839], ["N", 0.3333, 0.1667, 0.3839], ["N", 0.5, 0.5, 0.3839], ["N", 0.6667, 0.8333, 0.3839], ["N", 0.5, 0.0, 0.3839], ["N", 0.6667, 0.3333, 0.3839], ["N", 0.8333, 0.6667, 0.3839], ["N", 0.8333, 0.1667, 0.3839], ["Ga", 0.0, 0.5, 0.3456], ["Ga", 0.1667, 0.8333, 0.3456], ["Ga", 0.0, 0.0, 0.3456], ["Ga", 0.1667, 0.3333, 0.3456], ["Ga", 0.3333, 0.6667, 0.3456], ["Ga", 0.3333, 0.1667, 0.3456], ["Ga", 0.5, 0.5, 0.3456], ["Ga", 0.6667, 0.8333, 0.3456], ["Ga", 0.5, 0.0, 0.3456], ["Ga", 0.6667, 0.3333, 0.3456], ["Ga", 0.8333, 0.6667, 0.3456], ["Ga", 0.8333, 0.1667, 0.3456], ["N", 0.1667, 0.6667, 0.3331], ["N", 0.3333, 1.0, 0.3331], ["N", 0.1667, 0.1667, 0.3331], ["N", 0.3333, 0.5, 0.3331], ["N", 0.5, 0.8333, 0.3331], ["N", 0.5, 0.3333, 0.3331], ["N", 0.6667, 0.6667, 0.3331], ["N", 0.8333, 1.0, 0.3331], ["N", 0.6667, 0.1667, 0.3331], ["N", 0.8333, 0.5, 0.3331], ["N", 0.0, 0.8333, 0.3331], ["N", 1.0, 0.3333, 0.3331], ["H", 0.3333, 1.0, 0.3132], ["H", 0.1667, 0.1667, 0.3132], ["H", 0.3333, 0.5, 0.3132], ["H", 0.5, 0.8333, 0.3132], ["H", 0.6667, 0.6667, 0.3132], ["H", 0.6667, 0.1667, 0.3132], ["H", 0.8333, 0.5, 0.3132], ["H", 0.0, 0.8333, 0.3132], ["H", 1.0, 0.3333, 0.3132], ["Ga", 0.0009, 0.5008, 0.0057], ["Ga", 0.1711, 0.8359, 0.9978], ["Ga", 0.9998, 0.0008, 0.9988], ["Ga", 0.1689, 0.3306, 0.0012], ["Ga", 0.3316, 0.664, 0.0004], ["Ga", 0.3357, 0.1648, 0.9975], ["Ga", 0.5021, 0.4988, 0.999], ["Ga", 0.6664, 0.8321, 0.9996], ["Ga", 0.5012, 0.0008, 0.9989], ["Ga", 0.6674, 0.3337, 0.9997], ["Ga", 0.8374, 0.6692, 0.9992], ["Ga", 0.8319, 0.1618, 0.9991], ["N", 0.1671, 0.6683, 0.0126], ["N", 0.3358, 0.9987, 0.012], ["N", 0.1673, 0.1642, 0.0123], ["N", 0.3338, 0.4987, 0.0129], ["N", 0.4998, 0.8329, 0.0119], ["N", 0.5015, 0.3324, 0.0124], ["N", 0.6689, 0.6675, 0.0124], ["N", 0.8329, 0.9986, 0.0122], ["N", 0.6687, 0.1665, 0.0119], ["N", 0.8339, 0.5002, 0.013], ["N", 0.0047, 0.8363, 0.0118], ["N", 0.999, 0.331, 0.0121], ["Ga", 0.1684, 0.6692, 0.0513], ["Ga", 0.3338, 0.0003, 0.05], ["Ga", 0.1672, 0.1654, 0.0504], ["Ga", 0.3342, 0.5, 0.0508], ["Ga", 0.5006, 0.8341, 0.0504], ["Ga", 0.4994, 0.3329, 0.0503], ["Ga", 0.6667, 0.6667, 0.0504], ["Ga", 0.8335, 0.9993, 0.0505], ["Ga", 0.6664, 0.1663, 0.0503], ["Ga", 0.8315, 0.5002, 0.0514], ["Ga", 0.0011, 0.8342, 0.05], ["Ga", 0.9997, 0.3315, 0.0513], ["N", 0.0, 0.5, 0.0633], ["N", 0.1667, 0.8333, 0.0633], ["N", 0.0, 0.0, 0.0633], ["N", 0.1667, 0.3333, 0.0633], ["N", 0.3333, 0.6667, 0.0633], ["N", 0.3333, 0.1667, 0.0633], ["N", 0.5, 0.5, 0.0633], ["N", 0.6667, 0.8333, 0.0633], ["N", 0.5, 0.0, 0.0633], ["N", 0.6667, 0.3333, 0.0633], ["N", 0.8333, 0.6667, 0.0633], ["N", 0.8333, 0.1667, 0.0633], ["Ga", 0.0, 0.5, 0.1016], ["Ga", 0.1667, 0.8333, 0.1016], ["Ga", 0.0, 0.0, 0.1016], ["Ga", 0.1667, 0.3333, 0.1016], ["Ga", 0.3333, 0.6667, 0.1016], ["Ga", 0.3333, 0.1667, 0.1016], ["Ga", 0.5, 0.5, 0.1016], ["Ga", 0.6667, 0.8333, 0.1016], ["Ga", 0.5, 0.0, 0.1016], ["Ga", 0.6667, 0.3333, 0.1016], ["Ga", 0.8333, 0.6667, 0.1016], ["Ga", 0.8333, 0.1667, 0.1016], ["N", 0.1667, 0.6667, 0.1141], ["N", 0.3333, 1.0, 0.1141], ["N", 0.1667, 0.1667, 0.1141], ["N", 0.3333, 0.5, 0.1141], ["N", 0.5, 0.8333, 0.1141], ["N", 0.5, 0.3333, 0.1141], ["N", 0.6667, 0.6667, 0.1141], ["N", 0.8333, 1.0, 0.1141], ["N", 0.6667, 0.1667, 0.1141], ["N", 0.8333, 0.5, 0.1141], ["N", 0.0, 0.8333, 0.1141], ["N", 1.0, 0.3333, 0.1141], ["Ga", 0.1667, 0.6667, 0.1524], ["Ga", 0.3333, 1.0, 0.1524], ["Ga", 0.1667, 0.1667, 0.1524], ["Ga", 0.3333, 0.5, 0.1524], ["Ga", 0.5, 0.8333, 0.1524], ["Ga", 0.5, 0.3333, 0.1524], ["Ga", 0.6667, 0.6667, 0.1524], ["Ga", 0.8333, 1.0, 0.1524], ["Ga", 0.6667, 0.1667, 0.1524], ["Ga", 0.8333, 0.5, 0.1524], ["Ga", 0.0, 0.8333, 0.1524], ["Ga", 1.0, 0.3333, 0.1524], ["N", 0.0, 0.5, 0.1649], ["N", 0.1667, 0.8333, 0.1649], ["N", 0.0, 0.0, 0.1649], ["N", 0.1667, 0.3333, 0.1649], ["N", 0.3333, 0.6667, 0.1649], ["N", 0.3333, 0.1667, 0.1649], ["N", 0.5, 0.5, 0.1649], ["N", 0.6667, 0.8333, 0.1649], ["N", 0.5, 0.0, 0.1649], ["N", 0.6667, 0.3333, 0.1649], ["N", 0.8333, 0.6667, 0.1649], ["N", 0.8333, 0.1667, 0.1649], ["Ga", 0.0, 0.5, 0.2032], ["Ga", 0.1667, 0.8333, 0.2032], ["Ga", 0.0, 0.0, 0.2032], ["Ga", 0.1667, 0.3333, 0.2032], ["Ga", 0.3333, 0.6667, 0.2032], ["Ga", 0.3333, 0.1667, 0.2032], ["Ga", 0.5, 0.5, 0.2032], ["Ga", 0.6667, 0.8333, 0.2032], ["Ga", 0.5, 0.0, 0.2032], ["Ga", 0.6667, 0.3333, 0.2032], ["Ga", 0.8333, 0.6667, 0.2032], ["Ga", 0.8333, 0.1667, 0.2032], ["N", 0.1667, 0.6667, 0.2157], ["N", 0.3333, 1.0, 0.2157], ["N", 0.1667, 0.1667, 0.2157], ["N", 0.3333, 0.5, 0.2157], ["N", 0.5, 0.8333, 0.2157], ["N", 0.5, 0.3333, 0.2157], ["N", 0.6667, 0.6667, 0.2157], ["N", 0.8333, 1.0, 0.2157], ["N", 0.6667, 0.1667, 0.2157], ["N", 0.8333, 0.5, 0.2157], ["N", 0.0, 0.8333, 0.2157], ["N", 1.0, 0.3333, 0.2157], ["H", 0.3333, 1.0, 0.2357], ["H", 0.1667, 0.1667, 0.2357], ["H", 0.3333, 0.5, 0.2357], ["H", 0.5, 0.8333, 0.2357], ["H", 0.6667, 0.6667, 0.2357], ["H", 0.6667, 0.1667, 0.2357], ["H", 0.8333, 0.5, 0.2357], ["H", 0.0, 0.8333, 0.2357], ["H", 1.0, 0.3333, 0.2357], ["Zn", 0.3352, 0.4961, 0.9539], ["N", 0.4589, 0.9124, 0.8572], ["O", 0.659, 0.8016, 0.8373], ["O", 0.3102, 0.588, 0.7436], ["Zn", 0.6487, 0.1926, 0.7135], ["O", 0.3419, 0.163, 0.5863], ["Zn", 0.4881, 0.3448, 0.6017], ["O", 0.2464, 0.5307, 0.6366], ["Zn", 0.2059, 0.9316, 0.6977], ["Zn", 0.1665, 0.1526, 0.601], ["O", 0.1789, 0.8346, 0.9615], ["O", 0.7171, 0.6594, 0.8808], ["Zn", 0.3668, 0.2041, 0.6571], ["Zn", 0.9391, 0.9587, 0.7882], ["O", 0.2006, 0.3532, 0.7758], ["Zn", 0.4739, 0.0328, 0.8293], ["Y", 0.947, 0.7347, 0.8815], ["Zn", 0.331, 0.7656, 0.7374], ["Y", 0.4963, 0.0184, 0.7692], ["Zn", 0.6348, 0.5408, 0.649], ["O", 0.3208, 0.3127, 0.7199], ["Zn", 0.678, 0.1784, 0.9478], ["Zn", 0.3301, 0.9882, 0.5976], ["O", 0.4454, 0.372, 0.6397], ["O", 0.161, 0.3304, 0.9644], ["Zn", 0.7462, 0.8456, 0.8727], ["Y", 0.8489, 0.5048, 0.6128], ["N", 0.1787, 0.202, 0.9091], ["Zn", 0.6599, 0.1609, 0.5994], ["N", 0.3688, 0.609, 0.8089], ["O", 0.9566, 0.9383, 0.8634], ["Zn", 0.7898, 0.1432, 0.6509], ["O", 0.3908, 0.7932, 0.9164], ["O", 0.7182, 0.2081, 0.9105], ["Zn", 0.3874, 0.1785, 0.7147], ["Zn", 0.1915, 0.36, 0.8913], ["Zn", 0.6442, 0.6703, 0.6001], ["O", 0.8471, 0.0055, 0.6427], ["Zn", 0.3875, 0.5416, 0.7731], ["Zn", 0.6806, 0.3553, 0.8967], ["N", 0.4546, 0.1503, 0.8037], ["O", 0.1605, 0.3256, 0.5871], ["Zn", 0.299, 0.8535, 0.88], ["Zn", 0.5524, 0.3656, 0.7512], ["Zn", 0.115, 0.4481, 0.7552], ["Y", 0.5679, 0.9871, 0.8975], ["N", 0.0091, 0.4918, 0.934], ["O", 0.9135, 0.0299, 0.7288], ["O", 0.6621, 0.8314, 0.9624], ["N", 0.3782, 0.081, 0.6806], ["N", 0.5517, 0.5306, 0.757], ["O", 0.0238, 0.882, 0.6769], ["Zn", 0.7063, 0.8324, 0.6614], ["O", 0.5525, 0.8989, 0.736], ["Zn", 0.2094, 0.3896, 0.6995], ["Zn", 0.6757, 0.6575, 0.953], ["Zn", 0.8239, 0.9816, 0.9413], ["Zn", 0.006, 0.6237, 0.7065], ["N", 0.8467, 0.6689, 0.9624], ["N", 0.3764, 0.5723, 0.6908], ["N", 0.661, 0.8451, 0.5872], ["Zn", 0.0109, 0.8373, 0.9496], ["O", 0.1867, 0.0873, 0.6366], ["Zn", 0.0305, 0.0646, 0.6585], ["O", 0.9916, 0.0059, 0.9621], ["Zn", 0.3385, 0.0014, 0.9443], ["Zn", 0.3252, 0.5029, 0.6015], ["O", 0.6653, 0.3345, 0.5884], ["O", 0.9209, 0.0805, 0.8132], ["Zn", 0.8699, 0.5207, 0.9499], ["O", 0.0384, 0.5389, 0.7754], ["N", 0.7655, 0.2011, 0.687], ["O", 0.7226, 0.8015, 0.6982], ["Zn", 0.172, 0.9066, 0.6427], ["N", 0.5913, 0.6813, 0.6377], ["Zn", 0.0471, 0.5368, 0.86], ["O", 0.4945, 0.9943, 0.5843], ["Zn", 0.9298, 0.5458, 0.8052], ["Zn", 0.0596, 0.6973, 0.7558], ["O", 0.0155, 0.5117, 0.5864], ["Y", 0.5088, 0.841, 0.6159], ["O", 0.8192, 0.6519, 0.5859], ["Zn", 0.4427, 0.5238, 0.7239], ["O", 0.7398, 0.9423, 0.9058], ["O", 0.0595, 0.322, 0.7263], ["O", 0.5032, 0.8546, 0.6696], ["N", 0.3379, 0.1621, 0.961], ["N", 0.5022, 0.5, 0.9617], ["Zn", 0.5015, 0.3338, 0.9472], ["Zn", 0.911, 0.8578, 0.7129], ["Zn", 0.1765, 0.6873, 0.6029], ["Zn", 0.539, 0.5284, 0.8963], ["Zn", 0.7269, 0.9014, 0.7462], ["N", 0.2647, 0.8269, 0.7691], ["Zn", 0.9876, 0.8296, 0.5979], ["Zn", 0.9129, 0.6982, 0.6624], ["Zn", 0.0424, 0.1041, 0.8414], ["Zn", 0.0024, 0.338, 0.9509], ["Zn", 0.2891, 0.1636, 0.8097], ["O", 0.7509, 0.5196, 0.8024], ["Zn", 0.537, 0.7797, 0.7028], ["O", 0.334, 0.6775, 0.5867], ["O", 0.3198, 0.6542, 0.9644], ["O", 0.8396, 0.1618, 0.9621], ["Zn", 0.1765, 0.1679, 0.9468], ["O", 0.2198, 0.7667, 0.7064], ["O", 0.9071, 0.335, 0.6322], ["Zn", 0.7034, 0.4968, 0.8559], ["O", 0.1264, 0.7017, 0.8881], ["O", 0.163, 0.8342, 0.5828], ["Zn", 0.5106, 0.0335, 0.6668], ["N", 0.5402, 0.2009, 0.74], ["O", 0.0873, 0.6313, 0.827], ["Zn", 0.2315, 0.4006, 0.8129], ["N", 0.5244, 0.3589, 0.9089], ["N", 0.2257, 0.2522, 0.8342], ["Y", 0.2748, 0.6911, 0.6703], ["O", 0.1369, 0.0572, 0.7825], ["Zn", 0.0338, 0.0328, 0.8965], ["Zn", 0.3743, 0.3964, 0.8534], ["N", 0.4844, 0.4992, 0.5864], ["O", 0.0679, 0.2407, 0.6751], ["O", 0.2969, 0.8366, 0.6313], ["Zn", 0.9177, 0.3803, 0.901], ["Zn", 0.4144, 0.5353, 0.6551], ["Zn", 0.7594, 0.6593, 0.7522], ["O", 0.0388, 0.5282, 0.6786], ["O", 0.5495, 0.4582, 0.8349], ["O", 0.5146, 0.0036, 0.962], ["O", 0.012, 0.7309, 0.6279], ["O", 0.0487, 0.3816, 0.8765], ["Zn", 0.348, 0.188, 0.9031], ["N", 0.8438, 0.4838, 0.8748], ["Zn", 0.8258, 0.3875, 0.6737], ["O", 0.6886, 0.3437, 0.9635], ["Zn", 0.1885, 0.6648, 0.925], ["Y", 0.6282, 0.647, 0.8065], ["O", 0.1915, 0.0262, 0.7289], ["O", 0.5746, 0.9703, 0.8027], ["O", 0.6096, 0.0671, 0.6327], ["Zn", 0.8353, 0.99, 0.6016], ["N", 0.0004, 0.9994, 0.5868], ["N", 0.7678, 0.8114, 0.7755], ["Zn", 0.4841, 0.8149, 0.9491], ["Zn", 0.0719, 0.3912, 0.6542], ["Y", 0.1345, 0.1845, 0.7454], ["N", 0.9255, 0.6972, 0.7313], ["O", 0.3754, 0.5122, 0.8809], ["Zn", 0.5895, 0.3394, 0.8089], ["Zn", 0.9088, 0.1758, 0.7052], ["N", 0.78, 0.5085, 0.6558], ["O", 0.375, 0.0262, 0.9057], ["Zn", 0.4544, 0.7633, 0.8352], ["O", 0.8291, 0.1681, 0.5849], ["Zn", 0.1975, 0.9527, 0.7627], ["Zn", 0.9955, 0.3281, 0.5992], ["O", 0.9912, 0.8618, 0.914], ["Zn", 0.731, 0.9738, 0.8157], ["Zn", 0.231, 0.676, 0.7982]]}, "definitions": "The barrier for holes is the channel's valence edge less the insulator's, and that for electrons is the insulator's conduction edge less the channel's. By our own rule, the glass's valence edge passes over one filled level for every 20 anions, which in oxides usually puts it 0.2 to 0.7 eV under the highest, and with nitrogen can put it further. Its conduction edge passes over up to as many empty levels that are spread over fewer than ten atoms.", "run_times": ["r²SCAN and HSE06 on the channel's crystal (4 atoms): 11 s on 16 vCPUs (Intel Xeon).", "melt, quench and vibrations of the glass with PET-MAD, 6 runs (134 atoms): 2,686 to 6,058 s each on 4 vCPUs (AMD EPYC).", "r²SCAN relaxation of the glass in the DFT code, 6 runs (134 atoms): 223 to 582 s each on 16 vCPUs (Intel Xeon).", "levels of the glass in the DFT code, once with HSE06 and twice with dielectric-dependent PBE0, 6 runs (134 atoms): 601 to 1,921 s each on 16 vCPUs (AMD EPYC, Intel Xeon).", "melt and quench of the insulator on the channel with PET-MAD, 10 runs (327 atoms): 1,466 to 2,146 s each on 16 vCPUs (AMD EPYC).", "r²SCAN relaxation of the stack in the DFT code, 10 runs (417 atoms): 477 to 1,390 s each on 16 vCPUs (AMD EPYC, Intel Xeon)."]}